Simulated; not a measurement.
{"formula": "Fe7C3", "space_group": "Pnma", "property": "electric field gradients and quadrupole couplings", "method": {"name": "r²SCAN", "program": "dft", "known_error": "In our tests on 74 crystals, none a known magnet or with a U, 83 quadrupole couplings lay typically 10% from the measured ones, but small ones can be far off, and in four salts with nearly degenerate d orbitals Fe's Mössbauer splittings were mostly 1.6 to 3 times too large."}, "notes": ["The gradients are for atoms at rest. Vzz is the tensor's principal value of largest size. A site's number counts its element's sites in the structure's order.", "The gradients are those of the magnetic state, whose order, uneven filling of the orbitals or slight distortion can give a site a gradient or an asymmetry that the structure's symmetry forbids. Where it makes a site's atoms differ, the largest is given.", "The remaining notes are on the crystal's structure and ground state.", "r²SCAN puts the magnetic metals Cr, Fe and Co too low in energy beside many of their compounds, so one that has been made can seem unstable, most of all where that element is among its competing phases.", "r²SCAN can give a metal moments that are too large, or that the real one lacks, and can choose the wrong order."], "values": {"sites": {"Fe1": {"Vzz_1e21_V_per_m2": 3.86, "asymmetry": 0.11}, "Fe2": {"Vzz_1e21_V_per_m2": 2.72, "asymmetry": 0.26}, "Fe3": {"Vzz_1e21_V_per_m2": -3.75, "asymmetry": 0.14}, "Fe4": {"Vzz_1e21_V_per_m2": 4.03, "asymmetry": 0.1}, "Fe5": {"Vzz_1e21_V_per_m2": -2.99, "asymmetry": 0.67}, "C1": {"Vzz_1e21_V_per_m2": -0.81, "asymmetry": 0.6, "Vzz_axis": "at 44° to its shortest bond (to Fe)"}, "C2": {"Vzz_1e21_V_per_m2": -0.76, "asymmetry": 0.63, "Vzz_axis": "at 48° to its shortest bond (to Fe)"}}}, "structure": {"cell": {"a": 4.502, "b": 6.856, "c": 11.815}, "sites": [["Fe", "4c", 0.0767, 0.25, 0.1271], ["Fe", "4c", 0.2521, 0.25, 0.9164], ["Fe", "4c", 0.2543, 0.25, 0.7042], ["Fe", "8d", 0.0727, 0.066, 0.3109], ["Fe", "8d", 0.25, 0.5657, 0.0208], ["C", "4c", 0.472, 0.25, 0.0633], ["C", "8d", 0.0305, 0.0274, 0.8447]], "relaxed_in": "r²SCAN", "starting_structure": "a calculated one from the Materials Project"}, "ground_state": {"method": "r²SCAN", "program": "dft", "energy_above_hull_meV_per_atom": 189, "magnetic_order": "ferromagnetic"}, "notes_on_the_results": {"notes": ["By Löwdin's projections, C1's p orbital along the axis of Vzz holds 1.21 electrons, and the two across it 1.18 each on average; C2's p orbital along the axis of Vzz holds 1.21 electrons, and the two across it 1.19 each on average. These counts move charge from anions to cations, so they compare only between sites with like neighbours, and to about 0.03 electron. In our tests an imbalance of under 0.2 electron followed the gradient poorly.", "At Fe1, Fe2, Fe3, Fe4 and Fe5, a coarser mesh of k-points may change the gradient by up to a quarter, or by 0.04 × 10²¹ V/m² where it is small."]}, "run_times": {"this_property": ["r²SCAN single point with electric field gradients, 2 runs (40 atoms, spin-polarised): 2.3 min (144 k-points) and 3.2 min (288 k-points) on 16 vCPUs (AMD EPYC).", "r²SCAN single point (40 atoms, 240 k-points, spin-polarised): 3.6 min on 16 vCPUs (AMD EPYC).", "Together these used 2.4 vCPU-hours."]}}